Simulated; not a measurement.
{"formula": "CsCu2Br3", "space_group": "Cmcm", "property": "effective masses", "method": {"name": "r²SCAN+rVV10 without spin–orbit coupling or phonons, as the bare bands' conductivity masses, averaged over each edge's carriers at 300 K", "program": "The DFT code and BoltzTraP2 26.3.1", "known_error": "In our tests against HSE06 with spin–orbit coupling, r²SCAN's mean masses were 8% off for the electrons of 12 semiconductors and 13% off for the holes of nine, which were mostly too light."}, "notes": ["A carrier's mass is the harmonic mean over directions.", "The distance to the next band is the least at one k-point, among the states within 0.1 eV of the edge.", "A density-of-states mass gives the effective density of states at 300 K, and can lie under the conductivity mass where a band isn't parabolic.", "The remaining notes are on the crystal's structure and ground state.", "r²SCAN binds monovalent Cu in halides too weakly against divalent Cu and the metal, by 0.3 to 0.5 eV for each Cu atom in our tests against measurement. So it makes the real CuCl, CuBr and CuI unstable, and halides with less Cu too stable.", "r²SCAN+rVV10 puts Cu's and Ag's filled d levels too high, so such a compound's gap is typically 1 to 2 eV too narrow, and can close."], "caution": "The crystal's structure or ground state is in some doubt; see the notes after the results.", "values": {"electron_mass_mₑ": 0.36, "electron_masses_by_direction_mₑ": {"along b": 0.34, "along a": 0.34, "along c": 0.39}, "electron_density_of_states_mass_mₑ": 0.35, "effective_density_of_conduction_states_at_300_K_per_cm3": 5.1e+18, "conduction_bottom_at": "Γ", "distance_to_the_next_conduction_band_eV": 1.58, "hole_mass_mₑ": 2.8, "hole_masses_by_direction_mₑ": {"along a": 2.2, "along b": 3.0, "along c": 3.3}, "hole_density_of_states_mass_mₑ": 2.4, "effective_density_of_valence_states_at_300_K_per_cm3": 9.5e+19, "valence_top_at": "Γ", "distance_to_the_next_valence_band_eV": 0.24}, "structure": {"cell": {"a": 9.556, "b": 12.222, "c": 5.733}, "sites": [["Cs", "4c", 0, 0.1679, 0.25], ["Cu", "8e", 0.365, 0, 0], ["Br", "4c", 0, 0.6316, 0.25], ["Br", "8g", 0.2201, 0.8839, 0.25]], "relaxed_in": "r²SCAN+rVV10", "starting_structure": "a measured one from the Crystallography Open Database"}, "ground_state": {"method": "r²SCAN+rVV10", "program": "dft", "energy_above_hull_meV_per_atom": 1, "magnetic_order": "none"}, "notes_on_the_results": {"notes": ["The remaining notes are on the crystal's structure and ground state.", "Its volume ends 5% smaller than in the measured structure from which it began, which is beyond the usual error."]}, "run_times": {"this_property": ["r²SCAN+rVV10 single point with band energies, 5 runs (12 atoms, 32 k-points): from 6 s (bands at 67 k-points) to 14 s (bands at 320 k-points) on 16 vCPUs (AMD EPYC), summing to 50 s.", "r²SCAN+rVV10 single point with band energies (12 atoms, 32 k-points, bands at 29 k-points): 12 s on 4 vCPUs (AMD EPYC).", "BoltzTraP2, band interpolation and Boltzmann transport (12 atoms, 7 bands, 266 irreducible k-points): 12 s on 4 vCPUs (AMD EPYC).", "Together these used 15 vCPU-minutes."]}}